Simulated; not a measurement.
{"title": "A matched pair for the selective deposition of Ru: Ru(EtCp)(NC₄H₄), with AcOH as the inhibitor, on TiN(100) and on SiO₂", "precursor": "Ru(EtCp)(NC₄H₄) [(ethylcyclopentadienyl)(pyrrolyl)ruthenium]", "inhibitor": "AcOH [acetic acid]", "co-reactant": "H₂ [hydrogen]", "series": ["Selective deposition: each precursor, after AcOH [acetic acid], on two surfaces. The first is bare TiN(100), and the second is amorphous SiO₂ with 4.1 OH per nm²", "Selective deposition: Ru(EtCp)(NC₄H₄) [(ethylcyclopentadienyl)(pyrrolyl)ruthenium], after each inhibitor, on two surfaces. The first is bare TiN(100), and the second is amorphous SiO₂ with 4.1 OH per nm²"], "method": "Plane-wave PAW DFT, on periodic slabs. Learned potentials quenched any glass and proposed the poses and paths, and r²SCAN+rVV10 refined the lowest, so it gives the structures, bond lengths and charges. The other functionals' energies are single points on those structures, with hybrids only where the slab has a gap. A lower pose or path may exist, and only a few sorts of first reaction were searched. On a layer those were up to three sorts at what is left of the surface, and one attack on the inhibitor.", "known_errors": "Such calculations failed our test of whether they predict a measured selectivity. A kinetic rule, which we fixed beforehand, turned their energies into a call of growth on one surface, on the other, or with no selectivity. It was right for 22 of 50 published cases (44%), where always saying “no selectivity” is right for 25. Of the 25 selective cases it got 6 and had 3 backwards, and it called 9 of the other 25 selective. Where all the functionals agreed it was right for 19 of 38. On 24 further cases it got 11, as does that same guess. This tests the slabs, the energies and that rule together, and says nothing of any one energy's accuracy. The simpler comparisons of rates that are given here weren't tested themselves, and neither they nor the methods' agreement should be read as a forecast of whether or where a film grows. Each surface is one small, ideal patch, which is taken to stay as it is. A rate is that of the most reactive site that was found, however scarce, so a face with few such sites can seem as reactive as one with many. Steps, grain boundaries, dirt, later reactions, the precursor's decomposition in the gas and the growth of nuclei are left out, so a ratio of first steps' rates isn't a film's selectivity. This method's transition states missed our check against measurements: r²SCAN+rVV10 put 18 of 19, mostly of small molecules on silicon and metals, lower against the gas than experiments do, and was off by 0.38 eV on average (76% of their mean size, or 3.7 decades in a rate at 250 °C), and rev-vdW-DF2 by 0.30 eV (59%). A second check judged r²SCAN+rVV10's mean errors by pass marks that we fixed beforehand. Its measurements are mostly of small molecules, and its desorptions mostly of weakly bound ones, near 200 K. The 55 free-energy barriers to desorption from metals were 22% off, mostly too high, which passes, but is no better than guessing one value for all (rev-vdW-DF2 was 30% off, mostly too low, and misses). Without Au and Ag r²SCAN+rVV10's error is 32%, which would miss. The 31 on bare oxides and graphite were 18% off, which passes (rev-vdW-DF2 was 29% off, and misses). The 20 prefactors of desorption were 1.5 decades off, mostly too high, which only just passes, but is no better than guessing one value for all. The 16 free-energy barriers to a first reaction on metals were 26% off, mostly too low, which misses (rev-vdW-DF2 was 26% off, mostly too low, and misses). The 14 free-energy barriers to a layer's decomposition on metals were 51% off, mostly too high, which misses, and is no better than guessing one value for all (rev-vdW-DF2 was 50% off, and misses). The worst was four times too high, in a perfect layer that left its fragments no free site, and 3 more layers gave no value. The 10 chances that a precursor reacts at a collision were 4.2 decades off, too high in 8, which misses, and is no better than guessing one value for all (rev-vdW-DF2 was 4.0 decades off, too high in 8, and misses). About half of those references are our estimates from the dose that saturates a face, whereas the calculation is for its best site. The 12 chances that H₂ or CH₄ reacts at a collision with a metal were 1.6 decades off, too high in 12, which passes (rev-vdW-DF2 was 1.0 decades off, too high in 10, and passes). The 43 full layers' densities were 27% off, which misses. On metals the outcome was right for 42 of 43 molecules that react on heating, and 18 of 27 that leave whole, which misses. Another 5 of its slowest cases hadn't ended. No rate was checked for a precursor of Mo, Ru or Hf, on a native oxide, or for any precursor on a layer. The SiO₂ slab isn't in its lowest form. The values here count from the slab as it was prepared, unless they say otherwise.", "definitions": "Energies are electronic ones, in eV, with no zero-point term. A binding energy, a top and a reaction energy count from the surface and the molecule apart, and are negative where they lie lower. A reaction's top is its highest saddle, or what stands in for one, and its products may lie higher still. Its barrier is that top above the whole molecule's bound state, as it's given. No barrier was searched between that state and the gas or a path's start, so the desorption barrier is taken as the binding's size. A reaction's values are those of the site where its path was followed, and its product may lie lower at another. A table of the fastest reaction's rates takes each method's own fastest at each temperature. But on a layer each reaction's way in from the gas was followed too, and gives the top where it's the harder step. A layer's loss counts from the intact layer, with any co-reactant apart. It's that of one of the better-held molecules, so a weaker one may go sooner, and the last ones later. A method that has no value for it is given r²SCAN+rVV10's in the fates. Those and the uptakes are a freshly dosed layer's, before any co-reactant. A star marks what is bound to the surface, and ·H a molecule or ligand that has taken up a hydrogen.", "rates": {"about": "Rates are by transition-state theory, from each named method's energies on r²SCAN+rVV10's structures, with a value for each temperature. The spread is the range of the methods' logarithms. rev-vdW-DF2 and optB88-vdW are close kin, so their agreement shows little. Gases are ideal, with their translation, rigid rotation, symmetry number and spin. Calculated vibrations are r²SCAN+rVV10's harmonic ones, of the whole molecule and of the surface's light atoms that it engages. A small imaginary one counts as real, and any under 50 cm⁻¹ is raised to that. Estimated vibrations come from a rule of ours, which turns a gas's rigid motions into soft vibrations and is fitted to calculated ones, so their prefactors are only typical ones. On 919 calculated states, most of them outside that fit, it misses the free energy's thermal part by 12% on average (about 13-fold in a rate at 280 °C), and by far more with bulky ligands, so it's shifted to match a like calculated state where there is one. For a bulky precursor that is bonded or reacting on an insulator's layer, that shift instead comes from fits of ours to how tightly its structure is held, made on about 4,000 calculated states. With each face left out in turn, they miss those states' thermal part by 5% on average (about threefold in a rate at 250 °C). They're less sure in the most crowded states, and at a top that is no saddle. On a conductor's layer the same fits are used, and are less sure, since they were made on insulators. They're corrected there by half of their mean miss on the clean face, for that precursor or else for others. Every site is taken to cover 0.2 nm², to match the calculated one, to ignore its neighbours and to trap each molecule that strikes it while it's empty. Desorption follows from that by detailed balance. “At once” marks a constant over kT/h, about 10¹³ s⁻¹, where this theory fails and no spread is given. A reaction's rate is how fast an unreacted site is converted for good, if that were its only reaction. A product can fall back until its by-product leaves, or until a further step uses it up, which is assumed to take a second. Only the time that a site spends unreacted is counted, unless a reaction's note says otherwise, so a rate can exceed that step's. A layer's group that leaves as a molecule counts as lost only once it's in the gas. An H atom that splits off an arriving molecule on a metal is assumed not to return. The rate includes the wait for a molecule, so it can't exceed the collisions, and methods that all reach that limit may still differ on the barrier. Tunnelling, other conformers and a weakly bound molecule's free gliding are left out, so the spread isn't the whole error. These are single steps on an ideal face, and not rates of growth.", "celsius": [150, 250, 350], "pressures_Pa": {"precursor": 10, "inhibitor": 100, "co-reactant": 100}}, "surfaces": {"TiN(100)": {"is": "bare TiN(100)", "work_function_eV": {"r²SCAN+rVV10": 2.79}}, "SiO₂": {"is": "amorphous SiO₂ with 4.1 OH per nm²", "note": "This is one patch of 1.5 nm² of one glass, whose sites differ from each other and from other patches'. It has strained small rings, and hollows about 5 Å deep.", "slab's_band_edges_from_the_vacuum_eV": {"r²SCAN+rVV10": {"highest_filled": -8.15, "lowest_empty": -1.93}, "HSE06-D3(BJ)": {"highest_filled": -9.09, "lowest_empty": -1.75}}}}, "precursor_on_the_clean_surfaces": {"TiN(100)": {"doubts": ["Some of these results are doubtful; see the notes after them."], "whole_molecule": {"held_by": "1 bond between its N and the face's Ti", "shortest_distances_Å": {"its N to the face's Ti": 2.24}, "bader_charge_of_the_bound_molecule_e": -0.11, "binding_energy_eV": {"r²SCAN+rVV10": -1.65, "rev-vdW-DF2": -1.42, "optB88-vdW": -1.66, "spread": "0.24 eV (15%)"}, "vibrations": "calculated", "desorption": {"log10_prefactor_per_second_at_250_C": 18.3, "log10_rate_constant_per_second": {"r²SCAN+rVV10": [-0.3, 3.2, 5.6], "rev-vdW-DF2": [2.3, 5.4, 7.4], "optB88-vdW": [-0.5, 3.1, 5.5], "spread": [2.8, 2.3, 1.9]}}}, "fastest_reaction_by_r²SCAN+rVV10_at_250_C": {"equation": "Ru(EtCp)(NC₄H₄) → Ru(EtCp)* + NC₄H₄*", "doubts": ["Its top is the highest structure on the lowest way through all that DFT's search calculated, and may be no true saddle.", "Some of these results are doubtful; see the notes after them."], "sort": "scission of its Ru–NC₄H₄ bond", "lengths_at_its_top_Å": {"Ru–N, parting": 2.97, "Ru–C, parting": 3.17}, "bader_charge_of_the_gas's_atoms_at_its_end_e": -0.99, "reaction_energy_eV": {"r²SCAN+rVV10": -2.56, "rev-vdW-DF2": -2.2, "optB88-vdW": -2.53, "spread": "0.36 eV (14%)"}, "vibrations": "calculated and estimated", "log10_prefactor_per_second_at_250_C": 13.2, "notes_on_the_results": {"doubts": ["An approximate top stands in for its transition state, so its rate is rough.", "A stretch of that way, between two like minima, has no located saddle, and a higher one may lie there.", "Its reaction energy is that of a lower form of the product, to which no way was calculated."]}}, "other_reactions": [{"equation": "Ru(EtCp)(NC₄H₄) → C₁₁H₁₂NRu* + H*, by C–H scission, with the H going to the face's N", "doubts": ["Some of these results are doubtful; see the notes after them."], "r²SCAN+rVV10": {"reaction_energy_eV": -0.91}, "notes_on_the_results": {"doubts": ["At 250 °C its product mostly falls back.", "On its path the molecule comes near its periodic image, so the values include that contact."]}}, {"equation": "Ru(EtCp)(NC₄H₄) → C₁₁H₁₂NRu* + H*, by C–H scission, on the face's metal atoms", "r²SCAN+rVV10": {"reaction_energy_eV": -1.63}}, {"equation": "Ru(EtCp)(NC₄H₄) → Ru(NC₄H₄)* + EtCp*", "doubts": ["Some of these results are doubtful; see the notes after them."], "r²SCAN+rVV10": {"reaction_energy_eV": -1.71}, "notes_on_the_results": {"doubts": ["Its path passes through a minimum at -2.60 eV in r²SCAN+rVV10, and its rate includes the wait there, with another state's vibrations standing in for that minimum's.", "On its path the molecule comes near its periodic image, so the values include that contact."]}}], "notes_on_the_results": {"doubts": ["The lowest pose, at -2.58 eV in r²SCAN+rVV10, has one of the molecule's own bonds open. It isn't taken as the bound molecule, as a reaction's path opens such a bond on its way. That can be easy, and a molecule that settles in that pose is held more firmly, and may face higher barriers, than is given."]}}, "SiO₂": {"cell": "1.45 nm², 101 atoms before the gas, 1×1 k-points and 540 eV", "whole_molecule": {"held_by": "2 hydrogen bonds between its N and the face's H", "shortest_distances_Å": {"its N to the face's H": 1.61}, "bader_charge_of_the_bound_molecule_e": 0.1, "binding_energy_eV": {"r²SCAN+rVV10": -1.49, "rev-vdW-DF2": -1.44, "optB88-vdW": -1.76, "HSE06-D3(BJ)": -1.63, "ωB97M-V": -1.49, "spread": "0.32 eV (21%)"}, "vibrations": "calculated", "desorption": {"log10_prefactor_per_second_at_250_C": 18.8, "log10_rate_constant_per_second": {"r²SCAN+rVV10": [2.0, 5.2, 7.4], "rev-vdW-DF2": [2.6, 5.7, 7.8], "optB88-vdW": [-1.1, 2.7, 5.3], "HSE06-D3(BJ)": [0.4, 3.9, 6.3], "ωB97M-V": [2.0, 5.3, 7.4], "spread": [3.7, 3.0, 2.5]}}}, "fastest_reaction_by_r²SCAN+rVV10_at_250_C": {"equation": "O–H* + Ru(EtCp)(NC₄H₄) → O–Ru(EtCp)* + pyrrole", "doubts": ["Its rate, and any one energy for its whole equation, let the by-product leave as the product takes its settled form, which has more bonds to the face. No barrier to that was searched for, so the rate is an upper limit."], "sort": "exchange of its NC₄H₄ with the face's O–H", "lengths_at_its_top_Å": {"O–H, parting": 1.65, "H–N, forming": 1.05, "Ru–O, forming": 2.64}, "reaction_energy_with_the_by_product_in_the_gas_eV": {"r²SCAN+rVV10": 0.42, "rev-vdW-DF2": 0.45, "optB88-vdW": 0.11, "HSE06-D3(BJ)": 0.37, "ωB97M-V": 0.42, "spread": "0.34 eV (81%)"}, "vibrations": "calculated", "log10_prefactor_per_second_at_250_C": 12.6, "notes_on_the_results": {"doubts": ["A path with a saddle 0.73 eV lower was passed over, for its poorer product or its other stages."]}}, "other_reactions": [{"equation": "O–H* + Ru(EtCp)(NC₄H₄) → O–Ru(NC₄H₄)* + EtCpH", "doubts": ["Its rate, and any one energy for its whole equation, let the by-product leave as the product takes its settled form, which has more bonds to the face. No barrier to that was searched for, so the rate is an upper limit.", "Some of these results are doubtful; see the notes after them."], "r²SCAN+rVV10": {"reaction_energy_with_the_by_product_in_the_gas_eV": 1.74}, "notes_on_the_results": {"doubts": ["Another proposed path, which might be lower, came to nothing in DFT."]}}]}}, "inhibitor_on_the_clean_surfaces": {"TiN(100)": {"doubts": ["Some of these results are doubtful; see the notes after them."], "whole_molecule": {"held_by": "1 bond between its O and the face's Ti and 1 hydrogen bond between its H and the face's N", "shortest_distances_Å": {"its O to the face's Ti": 2.17, "its H to the face's N": 1.56}, "its_most_stretched_bond": "O–H, by 9%", "bader_charge_of_the_bound_molecule_e": -0.11, "binding_energy_eV": {"r²SCAN+rVV10": -1.21, "rev-vdW-DF2": -1.04, "optB88-vdW": -1.12, "spread": "0.17 eV (14%)"}, "vibrations": "calculated", "desorption": {"log10_prefactor_per_second_at_250_C": 17.2, "log10_rate_constant_per_second": {"r²SCAN+rVV10": [3.3, 5.9, 7.7], "rev-vdW-DF2": [5.2, 7.5, 9.1], "optB88-vdW": [4.4, 6.8, 8.5], "spread": [1.9, 1.6, 1.4]}}}, "fastest_reaction_by_r²SCAN+rVV10_at_250_C": {"equation": "AcOH → OAc* + H*, by O–H scission, with the H going to the face's N", "sort": "scission of its O–H bond at the face's N", "lengths_at_its_top_Å": {"O–H, parting": 1.17, "H–N, forming": 1.35}, "bader_charge_of_the_gas's_atoms_at_its_end_e": -0.4, "reaction_energy_eV": {"r²SCAN+rVV10": -1.87, "rev-vdW-DF2": -1.57, "optB88-vdW": -1.7, "spread": "0.30 eV (16%)"}, "vibrations": "calculated"}, "notes_on_the_results": {"doubts": ["The program warned of the electronic state or energy of the bound molecule (density in vacuum)."]}}, "SiO₂": {"cell": "1.45 nm², 101 atoms before the gas, 1×1 k-points and 540 eV", "whole_molecule": {"held_by": "2 hydrogen bonds between its O and the face's H and 1 hydrogen bond between its H and the face's O", "shortest_distances_Å": {"its O to the face's H": 1.74, "its H to the face's O": 1.82}, "bader_charge_of_the_bound_molecule_e": 0.03, "binding_energy_eV": {"r²SCAN+rVV10": -1.1, "rev-vdW-DF2": -1.05, "optB88-vdW": -1.18, "HSE06-D3(BJ)": -1.12, "ωB97M-V": -1.06, "spread": "0.13 eV (12%)"}, "vibrations": "calculated", "desorption": {"log10_prefactor_per_second_at_250_C": 17.8, "log10_rate_constant_per_second": {"r²SCAN+rVV10": [5.9, 8.2, 9.7], "rev-vdW-DF2": [6.5, 8.7, 10.1], "optB88-vdW": [4.9, 7.4, 9.0], "HSE06-D3(BJ)": [5.7, 8.0, 9.6], "ωB97M-V": [6.4, 8.6, 10.0], "spread": [1.6, 1.3, 1.1]}}}, "fastest_reaction_by_r²SCAN+rVV10_at_250_C": {"equation": "OH* + AcOH → OAc* + H₂O", "sort": "condensation of its O–H with the face's O–H group", "lengths_at_its_top_Å": {"O–H, parting": 1.17, "Si–O, parting": 1.78, "H–O, forming": 1.22, "Si–O, forming": 1.84}, "reaction_energy_with_the_by_product_in_the_gas_eV": {"r²SCAN+rVV10": 0.02, "rev-vdW-DF2": 0.08, "optB88-vdW": -0.01, "HSE06-D3(BJ)": 0.03, "ωB97M-V": -0.02, "spread": "0.10 eV"}, "the_same_with_the_product_settled_to_a_lower_form_which_the_rates_do_not_use_eV": {"r²SCAN+rVV10": -0.14, "rev-vdW-DF2": -0.14, "optB88-vdW": -0.2, "HSE06-D3(BJ)": -0.17, "ωB97M-V": -0.16, "spread": "0.06 eV (43%)"}, "desorption_barrier_of_the_by_product_eV": {"r²SCAN+rVV10": 0.55, "rev-vdW-DF2": 0.53, "optB88-vdW": 0.59, "HSE06-D3(BJ)": 0.54, "ωB97M-V": 0.48, "spread": "0.11 eV (20%)"}, "vibrations": "calculated", "log10_prefactor_per_second_at_250_C": 12.2}, "other_reactions": [{"equation": "AcOH → OAc* + H*, by O–H scission, opening one of the face's Si–O bonds", "doubts": ["Its top is the highest structure on the lowest way through all that DFT's search calculated, and may be no true saddle.", "Some of these results are doubtful; see the notes after them."], "r²SCAN+rVV10": {"reaction_energy_eV": -0.92}, "notes_on_the_results": {"doubts": ["At 250 °C its product mostly falls back.", "Its top has no imaginary vibration among the atoms that were moved, so it's very flat, or needs more of the face to move."]}}]}}, "inhibitor_layers": {"TiN(100)": {"form": "a layer of C₂H₃O₂ from AcOH, held by O–Ti bonds (AcOH → C₂H₃O₂* + ½ H₂)", "molecules_in_the_cell": 10, "molecules_per_nm2": 5.6, "height_Å": 4.5, "bonds_to_the_face": {"O–Ti": {"for_each_molecule": 2.0, "mean_Å": 2.05}}, "share_of_the_face_hidden_from_above": 0.87, "widest_opening_from_above_Å": 1.7, "widest_opening_with_one_missing_Å": 4.1, "energy_of_adding_the_first_eV": {"r²SCAN+rVV10": -2.52, "rev-vdW-DF2": -2.22, "optB88-vdW": -2.38, "spread": "0.30 eV (12%)"}, "loss_by_heat": {"equation": "C₂H₃O₂* → C₂H₃O* + O*", "doubts": ["An acid's layer on a metal may also decompose by C–H scission, which wasn't searched, and so may go far sooner than this.", "Some of these results are doubtful; see the notes after them."], "reaction_energy_eV": {"r²SCAN+rVV10": 1.97, "rev-vdW-DF2": 2.08, "optB88-vdW": 1.93, "spread": "0.15 eV (8%)"}, "vibrations": "calculated and estimated", "log10_rate_of_crossing_its_top_per_molecule_per_second": {"r²SCAN+rVV10": [-13.0, -7.9, -4.5], "rev-vdW-DF2": [-13.8, -8.6, -5.1], "optB88-vdW": [-12.5, -7.6, -4.2], "spread": [1.3, 1.0, 0.9]}, "notes_on_the_results": {"doubts": ["By r²SCAN+rVV10 at 250 °C its product mostly falls back, so its rate of crossing is an upper limit on its decomposing by this path.", "In C₂H₃O₂* → C₂H₃O* + O* nothing was followed to the gas. Its products lie where the path ended, which may be far above their lowest places. So the molecule may decompose nearly as fast as it crosses that top."]}}, "loss_by_H₂": {"equation": "C₂H₃O₂* + H₂ → AcOH + H*", "doubts": ["Some of these results are doubtful; see the notes after them."], "note": "In r²SCAN+rVV10 its top is crossed far faster than this, and the rate is set by the escape of what leaves.", "reaction_energy_with_the_by_product_adsorbed_eV": {"r²SCAN+rVV10": 1.04, "rev-vdW-DF2": 1.06, "optB88-vdW": 1.09, "spread": "0.05 eV (5%)"}, "reaction_energy_with_the_by_product_in_the_gas_eV": {"r²SCAN+rVV10": 2.88, "rev-vdW-DF2": 2.73, "optB88-vdW": 2.93, "spread": "0.20 eV (7%)"}, "vibrations": "calculated", "log10_rate_per_molecule_per_second": {"r²SCAN+rVV10": [-26.1, -19.5, -15.0], "rev-vdW-DF2": [-24.4, -18.1, -13.8], "optB88-vdW": [-26.7, -20.0, -15.4], "spread": [2.3, 1.9, 1.6]}, "notes_on_the_results": {"doubts": ["Another proposed path, which might be lower, came to nothing in DFT.", "Its saddle is very loose, or another motion's."]}}}, "SiO₂": {"form": "a layer of C₂H₃O₂ from AcOH, held by O–Si bonds, in place of some of the face's OH (AcOH + OH* → C₂H₃O₂* + H₂O)", "molecules_in_the_cell": 5, "molecules_per_nm2": 3.4, "height_Å": 2.2, "bonds_to_the_face": {"O–Si": {"for_each_molecule": 1.0, "mean_Å": 1.65}}, "hydrogen_bonds": {"the face's O–H to its O": {"for_each_molecule": 0.2, "mean_Å": 1.73}}, "share_of_the_face_hidden_from_above": 0.6, "widest_opening_from_above_Å": 4.5, "widest_opening_with_one_missing_Å": 7.0, "face's_protons_left_in_the_cell": {"O–H": 1}, "energy_of_adding_the_first_eV": {"r²SCAN+rVV10": -0.14, "rev-vdW-DF2": -0.14, "optB88-vdW": -0.2, "HSE06-D3(BJ)": -0.17, "ωB97M-V": -0.16, "spread": "0.06 eV (43%)"}, "loss_by_heat": {"equation": "C₂H₃O₂* + H* → AcOH", "doubts": ["Some of these results are doubtful; see the notes after them."], "reaction_energy_with_the_by_product_in_the_gas_eV": {"r²SCAN+rVV10": 1.58, "rev-vdW-DF2": 1.35, "optB88-vdW": 1.54, "HSE06-D3(BJ)": 1.57, "ωB97M-V": 1.6, "spread": "0.25 eV (16%)"}, "vibrations": "calculated", "log10_rate_per_molecule_per_second": {"r²SCAN+rVV10": [0.2, 3.3, 5.2], "rev-vdW-DF2": [2.6, 4.8, 6.3], "optB88-vdW": [0.8, 3.9, 5.8], "HSE06-D3(BJ)": [0.0, 2.8, 4.6], "ωB97M-V": [0.0, 3.3, 5.2], "spread": [2.6, 2.0, 1.7]}, "notes_on_the_results": {"doubts": ["The step C₂H₃O₂* + H* → AcOH uses up a cell's 1 remaining acidic H, so by itself it can take at most 1 of its 5 molecules, and only thins the layer.", "The layer is crowded, in that its weakest molecule gains 0.3 eV less than a lone one in r²SCAN+rVV10. Any one molecule's loss can relieve that, so a fast loss may only thin the layer."]}}, "loss_by_H₂": {"equation": "C₂H₃O₂* + H₂ → AcOH + H*", "doubts": ["Some of these results are doubtful; see the notes after them."], "reaction_energy_with_the_by_product_in_the_gas_eV": {"r²SCAN+rVV10": 1.15, "rev-vdW-DF2": 1.04, "optB88-vdW": 1.22, "HSE06-D3(BJ)": 1.04, "ωB97M-V": 1.14, "spread": "0.18 eV (16%)"}, "vibrations": "calculated", "log10_rate_per_molecule_per_second": {"r²SCAN+rVV10": [-16.6, -12.8, -10.3], "rev-vdW-DF2": [-16.5, -12.8, -10.2], "optB88-vdW": [-17.3, -13.4, -10.8], "HSE06-D3(BJ)": [-16.8, -13.0, -10.4], "ωB97M-V": [-18.7, -14.5, -11.7], "spread": [2.2, 1.7, 1.5]}, "notes_on_the_results": {"doubts": ["The layer is crowded, in that its weakest molecule gains 0.3 eV less than a lone one in r²SCAN+rVV10. Any one molecule's loss can relieve that, so a fast loss may only thin the layer."]}}}}, "precursor_on_a_full_layer": {"TiN(100)": {"cell": "1.78 nm², with 230 atoms in the slab and its layer, 2×2 k-points and a cutoff of 540 eV", "not_searched": ["The clean face's reaction Ru(EtCp)(NC₄H₄) → Ru(NC₄H₄)* + EtCp* wasn't searched here.", "The clean face's reaction Ru(EtCp)(NC₄H₄) → C₁₁H₁₂NRu* + H*, by C–H scission, with the H going to the face's N wasn't searched here."], "whole_molecule": {"held_by": "no bond or hydrogen bond, going by distances", "shortest_distances_Å": {"its Ru to an inhibitor's H": 2.96}, "height_of_its_Ru_above_the_undisturbed_layer's_highest_heavy_atom_Å": 2.7, "bader_charge_of_the_bound_molecule_e": 0.02, "binding_energy_eV": {"r²SCAN+rVV10": -0.6, "rev-vdW-DF2": -0.46, "optB88-vdW": -0.73, "spread": "0.27 eV (45%)"}, "vibrations": "estimated", "desorption": {"log10_rate_constant_per_second": {"r²SCAN+rVV10": [12.1, "at once", "at once"], "rev-vdW-DF2": ["at once", "at once", "at once"], "optB88-vdW": [10.6, 12.0, 13.0]}}}}, "SiO₂": {"note": "These take the layer as given, though r²SCAN+rVV10 doesn't show it to stay at 150 or 250 or 350 °C.", "cell": "1.45 nm², with 126 atoms in the slab and its layer, 1×1 k-points and a cutoff of 540 eV", "not_searched": ["The clean face's reaction O–H* + Ru(EtCp)(NC₄H₄) → O–Ru(NC₄H₄)* + EtCpH wasn't searched here."], "whole_molecule": {"held_by": "no bond or hydrogen bond, going by distances", "shortest_distances_Å": {"its N to an inhibitor's H": 2.4}, "height_of_its_Ru_above_the_undisturbed_layer's_highest_heavy_atom_Å": 0.1, "bader_charge_of_the_bound_molecule_e": 0.03, "binding_energy_eV": {"r²SCAN+rVV10": -0.75, "rev-vdW-DF2": -0.63, "optB88-vdW": -0.97, "HSE06-D3(BJ)": -0.76, "ωB97M-V": -0.86, "spread": "0.34 eV (45%)"}, "vibrations": "estimated", "desorption": {"log10_prefactor_per_second_at_250_C": 18.0, "log10_rate_constant_per_second": {"r²SCAN+rVV10": [10.3, 11.8, 12.8], "rev-vdW-DF2": [11.8, 13.0, "at once"], "optB88-vdW": [7.7, 9.7, 11.0], "HSE06-D3(BJ)": [10.2, 11.7, 12.7], "ωB97M-V": [9.1, 10.8, 11.9], "spread": [4.1, 3.3, null]}}}}}, "precursor_on_a_layer_with_one_molecule_missing": {"TiN(100)": {"cell": "1.78 nm², with 223 atoms in the slab and its layer, 2×2 k-points and a cutoff of 540 eV", "not_searched": ["The clean face's reaction Ru(EtCp)(NC₄H₄) → Ru(NC₄H₄)* + EtCp* wasn't searched here.", "The products of scission of its Ru–NC₄H₄ bond didn't keep their bonds as DFT relaxed them.", "The products of an attack at the O that anchors the inhibitor, with a ligand going to the face's Ti didn't keep their bonds as DFT relaxed them."], "whole_molecule": {"held_by": "bonding of its N to the face's Ti", "shortest_distances_Å": {"its N to the face's Ti": 2.32}, "height_of_its_Ru_above_the_undisturbed_layer's_highest_heavy_atom_Å": 0.3, "bader_charge_of_the_bound_molecule_e": 0.05, "binding_energy_eV": {"r²SCAN+rVV10": -1.34, "rev-vdW-DF2": -1.09, "optB88-vdW": -1.47, "spread": "0.38 eV (28%)"}, "vibrations": "estimated", "desorption": {"log10_prefactor_per_second_at_250_C": 19.0, "log10_rate_constant_per_second": {"r²SCAN+rVV10": [4.1, 7.0, 8.9], "rev-vdW-DF2": [7.1, 9.4, 11.0], "optB88-vdW": [2.6, 5.8, 7.9], "spread": [4.5, 3.6, 3.1]}}}}, "SiO₂": {"note": "These take the layer as given, though r²SCAN+rVV10 doesn't show it to stay at 150 or 250 or 350 °C.", "cell": "1.45 nm², with 121 atoms in the slab and its layer, 1×1 k-points and a cutoff of 540 eV", "not_searched": ["The clean face's reaction O–H* + Ru(EtCp)(NC₄H₄) → O–Ru(NC₄H₄)* + EtCpH wasn't searched here."], "whole_molecule": {"held_by": "hydrogen bonding of its N to the face's H", "shortest_distances_Å": {"its N to the face's H": 1.63}, "height_of_its_Ru_above_the_undisturbed_layer's_highest_heavy_atom_Å": 0.3, "bader_charge_of_the_bound_molecule_e": 0.08, "binding_energy_eV": {"r²SCAN+rVV10": -1.02, "rev-vdW-DF2": -1.03, "optB88-vdW": -1.31, "HSE06-D3(BJ)": -1.14, "ωB97M-V": -1.05, "spread": "0.29 eV (28%)"}, "vibrations": "estimated", "desorption": {"log10_prefactor_per_second_at_250_C": 18.0, "log10_rate_constant_per_second": {"r²SCAN+rVV10": [7.2, 9.3, 10.6], "rev-vdW-DF2": [7.1, 9.2, 10.6], "optB88-vdW": [3.7, 6.4, 8.3], "HSE06-D3(BJ)": [5.7, 8.1, 9.6], "ωB97M-V": [6.8, 8.9, 10.4], "spread": [3.5, 2.9, 2.3]}}}, "fastest_reaction_by_r²SCAN+rVV10_at_250_C": {"equation": "O–H* + Ru(EtCp)(NC₄H₄) → O–Ru(EtCp)* + pyrrole", "sort": "exchange of its NC₄H₄ with the face's O–H", "lengths_at_its_top_Å": {"O–H, parting": 1.74, "H–N, forming": 1.04, "Ru–O, forming": 2.56}, "reaction_energy_with_the_by_product_in_the_gas_eV": {"r²SCAN+rVV10": 0.74, "rev-vdW-DF2": 0.69, "optB88-vdW": 0.37, "HSE06-D3(BJ)": 0.73, "ωB97M-V": 0.84, "spread": "0.47 eV (64%)"}, "desorption_barrier_of_the_by_product_eV": {"r²SCAN+rVV10": 0.6, "rev-vdW-DF2": 0.54, "optB88-vdW": 0.67, "HSE06-D3(BJ)": 0.58, "ωB97M-V": 0.67, "spread": "0.13 eV (22%)"}, "vibrations": "calculated and estimated", "log10_prefactor_per_second_at_250_C": 12.1}}}, "comparison": {"about": "These are calculated steps on ideal slabs, and no forecast of whether or where a film grows, even where the methods agree. A rule that we built on such steps called 22 of 50 published cases of selective deposition rightly (44%), where always saying “no selectivity” gets 25. What follows comes from the same states as the rates above. The precursor's uptake is how often an empty site gains it for at least a second. Where the bound molecule stays that long, every collision is assumed to count, less any that a calculated saddle before that state turns back. Otherwise it's the collisions times the chance of its likeliest reaction that leaves its central atom there. It has a range where a product can fall back or carry that atom off, or where the whole molecule, if it ignored its neighbours, would fill most sites but leaves within a second, as the further step that uses that state up takes a second or no time. Where r²SCAN+rVV10 has a by-product leave within that second, its calculated exit is the further step, and gives no range. By our own criterion the inhibitor stays where a lone molecule takes the layer's form within 100 s at 100 Pa, and then can't return to the gas within a second. A form that loses an H to a metal, or an acidic one to a bare metallic nitride's N or a metal's adsorbed O (whose hop to the metal is assumed), stays instead unless it's over 0.2 eV uphill in free energy, with that H adsorbed or gone as H₂ at 0.1 Pa, and always where we lack the H's energy. The layer is then taken to be complete, unless heat removes one of its molecules, or takes one over the top of a scission on a metal (other than a β hydrogen's), within a second, which may only thin it, and the precursor then has no rate. Nor has it where a form that wouldn't last crosses such a top, or loses one of two fragments other than H, sooner than it returns to the gas. Otherwise, where no form stays the surface is taken to be clean, though a few molecules may still break there, and where only another form does, whose layer wasn't calculated, the precursor has no rate. A layer is full by our own cut-off on what a further molecule gains, and a missing molecule's site is as it was before the inhibitor came. Further bonds, cross-links and reactions of a molecule's leftover ligands are left out, and only a few sorts of loss were searched. A form that has given off a by-product is assumed not to return, though on a hydroxylated oxide it might, by taking a neighbouring OH's proton.", "the_inhibitor's_fate": {"TiN(100)": {"note": "These leave out a possible way of decomposing, which wasn't searched.", "r²SCAN+rVV10": ["stays", "stays", "stays"], "rev-vdW-DF2": ["stays", "stays", "stays"], "optB88-vdW": ["stays", "stays", "stays"]}, "SiO₂": {"r²SCAN+rVV10": ["is thinned by heat", "is thinned by heat", "is thinned by heat"], "rev-vdW-DF2": ["is thinned by heat", "is thinned by heat", "is thinned by heat"], "optB88-vdW": ["is thinned by heat", "is thinned by heat", "is thinned by heat"], "HSE06-D3(BJ)": ["stays", "is thinned by heat", "is thinned by heat"], "ωB97M-V": ["is thinned by heat", "is thinned by heat", "is thinned by heat"]}}, "log10_of_the_precursor's_uptake_on_TiN(100)_over_that_on_SiO₂": {"without the inhibitor": {"r²SCAN+rVV10": ["0.0 to 5.6", 4.6, 3.6], "rev-vdW-DF2": ["-0.8 to 5.1", 3.3, 2.1], "optB88-vdW": [0.0, "0.0 to 1.6", 1.3], "spread": [5.6, 4.6, 2.3]}}, "at_250_C": {"the inhibitor": "By r²SCAN+rVV10, on TiN(100) the inhibitor stays, and on SiO₂ it is thinned by heat. On TiN(100) the layer's form lasts only if the H that it loses is carried off. On TiN(100) the layer may decompose far sooner than calculated, by a scission that wasn't searched. On SiO₂ heat removes a better-held molecule of the layer in about 10^-3 s (C₂H₃O₂* + H* → AcOH, +1.6 eV), but that uses up the acidic H, and so only thins it. What that leaves can differ from the calculated gap.", "without the inhibitor": "By r²SCAN+rVV10, on TiN(100) the precursor is taken up by reacting (Ru(EtCp)(NC₄H₄) → C₁₁H₁₂NRu* + H*, by C–H scission, on the face's metal atoms), at about 10^4 s⁻¹. On TiN(100) the uptake is that into a deep minimum on that path, from which the rest of the reaction can be far slower. On TiN(100) that holds only if the H that it loses doesn't return. On SiO₂ the precursor is taken up by reacting (O–H* + Ru(EtCp)(NC₄H₄) → O–Ru(EtCp)* + pyrrole), at about 10^0 s⁻¹. On SiO₂ part of that reaction's way has no calculated top, so the rate may be too high. On SiO₂ that reaction may have an easier way than the one that is given, so the rate may be too low. Its calculated uptake is at least tenfold faster on TiN(100) by r²SCAN+rVV10 and rev-vdW-DF2, but left undecided between the two by optB88-vdW. It's over 1 s⁻¹ on both by optB88-vdW."}}}